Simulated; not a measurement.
{"material": "amorphous SiO₂/largely crystalline HfO₂ with an oxide layer of 75% Zr and 25% Ti", "family": "dipole layers between amorphous silica and largely crystalline hafnia", "design": {"dopant": "Zr", "codopant": "Ti", "share": 25}, "added_cations_1e14_per_cm2": {"Ti": 1.81, "Zr": 5.44}, "method": "Learned potentials made this structure. NEP89 quenched the two films, and PET-MAD relaxed them, and then, with every mass set to 25 u, melted the middle of the stack at 5000 K, held it at 3200 K for 4.5 ps, cooled it to 1400 K in 9 ps and then to 100 K, and relaxed it. r²SCAN at 500 eV (PAW, Γ point, dipole correction) then relaxed it for up to 12 steps, towards 0.12 eV/Å. Atoms tagged 0 stayed where the potentials put them, and those tagged 2 moved as one body. The undoped stacks' and crystalline oxides' values were calculated beforehand in the DFT code, with the same PAW files. A threshold shift is the vacuum step of a blank, which is the same stack with a layer of HfO₂, less this stack's.", "check_against_measurements": "This method missed its check: for six elements, differences between mean shifts were 0.32 V off, where 0.25 was allowed and predicting no change gives 0.44. That supports a large change's direction, and not its size. The other quantities are unchecked. Measured with Ti alone, in other stacks: about +0.25 V for 1 nm of its oxide (Maeng et al., Applied Physics Letters 96, 082905, 2010). No measured shift was compared for Zr.", "limits": "There is no silicon channel, gate metal or fixed charge, and the layer was put at the interface by hand. The potentials have no explicit long-range electrostatics. PET-MAD's energies favour large dipoles more than r²SCAN's do, so it probably exaggerates differences between layers. The slab's free faces can set its gap. The melt's height is fixed by an assumed volume for each oxide, which the added thickness mostly repeats.", "note": "This is one small glass. Its step scatters from glass to glass by 0.6 to 1.2 V, depending on the layer, so only the mean of many is a prediction. A state's shares are as the DFT code divides it among the atoms, and another division would give other shares.", "zero_of_the_shifts": "The blank only adds HfO₂ to HfO₂, which should shift nothing, yet its vacuum step lies 0.26 ± 0.05 V from that of the stack with no layer, for an unknown cause. So the zero of these shifts is unsure by about that much, and those from the blank were mostly more negative than the measured ones. This layer's mean shift is negative from the blank and positive from the stack with no layer, so the calculation doesn't show which way it moves a threshold.", "threshold_shift_of_all_cells_V": {"mean": -0.047, "standard_error": 0.061, "cells": 127, "mean_from_the_stack_with_no_layer": 0.218}, "r2SCAN": {"vacuum_step_hafnia_less_silica_eV": -1.489, "slab_gap_eV": 3.459, "highest_filled_state_shares": {"O": 0.95, "Si": 0.02, "Hf": 0.0, "Ti": 0.0, "Zr": 0.02}, "lowest_empty_state_shares": {"O": 0.22, "Si": 0.01, "Hf": 0.03, "Ti": 0.74, "Zr": 0.0}, "threshold_shift_V": 0.491, "largest_force_left_eV_per_angstrom": 0.067, "dopants": {"Ti": {"effective_coordination_number": 3.95, "oxygen_bond_angstrom": 1.807, "share_of_its_oxygens_on_Si": 0.43, "share_of_its_oxygens_on_Hf": 0.43}, "Zr": {"effective_coordination_number": 5.43, "oxygen_bond_angstrom": 2.087, "share_of_its_oxygens_on_Si": 0.46, "share_of_its_oxygens_on_Hf": 0.57}}, "Si_O_Si_bridges": 41, "oxygens_on_one_Si": 14, "O_O_bonds": 0}, "structure_from_the_learned_potentials": {"cell_angstrom": [10.5, 10.5, 29.0], "elements": "O O Si Si Si Si O Si O O O Si O O O O O O O O Si Si Si Si O O O O O O O Si O O O O O O Si O Si O O O Si Si Si Si O O Si Si Si O O O Si O O O O O O Si Si Si O O O O O O Hf O O O Hf O Hf O O Hf Hf O Hf O O O O Hf O Hf Hf O O O O O O O O O O O O O O O O Hf O O Hf Hf O Hf O O O O Hf Hf Hf O Hf Hf Hf Hf O O O O O O Hf O O O O Hf Hf O O Hf O O O Ti O Zr Zr O O Ti O O Zr O Zr O O O O O O Zr Zr O", "tags": "010000111110011101010010010000100010011011011011111011111011000100110000112111222221222122211122112221212111111212222112121212211211222112112121111111111111111111111111", "positions_angstrom": [[1.488, 1.186, 6.894], [3.727, 1.588, 9.702], [5.208, 3.607, 6.238], [2.001, 6.512, 8.459], [0.108, 1.765, 7.589], [2.524, 10.424, 6.668], [10.117, 3.009, 11.461], [8.698, 3.212, 12.19], [3.626, 3.504, 11.619], [4.129, 1.0, 12.216], [5.633, 5.272, 15.688], [10.142, 4.735, 7.889], [2.964, 9.984, 8.187], [1.278, 8.587, 11.899], [4.528, 9.689, 10.36], [5.89, 9.724, 12.832], [0.076, 7.246, 5.095], [9.995, 8.395, 9.801], [6.92, 10.474, 6.107], [4.725, 7.054, 14.324], [5.449, 0.636, 6.441], [6.545, 5.991, 6.38], [4.226, 5.007, 11.664], [3.738, 6.014, 6.103], [5.057, 3.62, 7.855], [6.883, 4.236, 9.852], [7.717, 6.801, 5.624], [5.443, 2.107, 5.762], [2.614, 6.814, 5.271], [1.752, 9.341, 5.737], [1.866, 7.159, 9.909], [5.653, 4.68, 8.918], [9.348, 0.839, 7.08], [1.266, 7.563, 7.463], [7.884, 6.97, 10.0], [9.539, 5.99, 7.068], [3.376, 6.123, 7.688], [3.565, 8.992, 12.98], [8.091, 5.318, 10.144], [9.103, 8.836, 6.21], [4.511, 9.929, 11.998], [0.263, 1.759, 9.186], [10.342, 3.314, 7.108], [9.969, 0.419, 11.294], [5.906, 5.881, 14.134], [9.23, 7.217, 6.024], [3.326, 1.988, 11.229], [8.482, 0.192, 11.898], [4.634, 5.26, 10.072], [9.223, 4.673, 9.206], [0.299, 1.696, 10.799], [4.172, 0.146, 9.066], [1.738, 4.182, 15.002], [7.436, 6.363, 13.926], [10.348, 6.496, 11.71], [7.893, 1.78, 12.034], [0.564, 7.657, 10.804], [7.96, 9.428, 8.304], [1.769, 1.646, 11.387], [7.829, 9.595, 10.872], [6.523, 4.466, 5.812], [3.907, 4.44, 5.675], [3.986, 0.092, 5.921], [8.379, 8.582, 9.703], [1.427, 7.761, 5.846], [8.323, 10.082, 6.878], [0.508, 3.236, 15.539], [3.165, 6.108, 12.148], [5.176, 6.732, 5.913], [1.083, 5.178, 8.499], [6.45, 5.825, 8.031], [5.37, 0.556, 8.06], [7.446, 1.547, 19.781], [5.433, 5.021, 12.81], [7.503, 4.222, 22.083], [6.774, 9.909, 15.693], [6.009, 9.382, 17.924], [5.908, 2.766, 19.056], [7.504, 8.003, 23.462], [0.509, 6.756, 21.88], [4.004, 4.228, 22.092], [5.754, 5.339, 22.366], [4.002, 8.006, 23.468], [9.289, 5.594, 20.218], [5.754, 0.094, 22.374], [0.504, 4.227, 22.092], [9.253, 1.457, 23.855], [2.362, 2.835, 19.978], [2.253, 1.462, 23.862], [4.003, 2.758, 23.486], [5.754, 1.459, 23.852], [2.229, 4.209, 18.428], [7.418, 6.913, 19.726], [2.246, 7.503, 15.438], [2.254, 9.154, 23.899], [2.254, 3.906, 23.905], [7.687, 8.222, 18.129], [3.373, 2.524, 17.746], [9.25, 3.902, 23.904], [0.506, 9.481, 22.082], [3.996, 1.509, 21.899], [7.6, 0.272, 18.218], [2.252, 6.712, 23.846], [4.329, 5.239, 18.102], [7.502, 1.504, 21.897], [9.051, 2.845, 19.761], [9.322, 8.101, 19.978], [8.981, 1.336, 15.464], [1.195, 5.257, 13.928], [6.103, 4.106, 17.458], [0.004, 7.633, 14.134], [3.992, 6.757, 21.882], [0.529, 6.958, 19.793], [0.506, 8.004, 23.467], [5.756, 9.15, 23.894], [2.254, 0.1, 22.38], [7.504, 9.477, 22.076], [2.296, 5.528, 20.093], [3.95, 0.075, 15.345], [4.002, 9.481, 22.082], [0.241, 7.313, 16.104], [0.503, 2.757, 23.487], [4.032, 1.564, 19.618], [9.255, 6.707, 23.834], [0.53, 1.707, 19.746], [9.254, 5.338, 22.366], [2.253, 5.344, 22.371], [4.059, 6.737, 19.754], [5.743, 0.462, 20.274], [5.757, 3.904, 23.905], [0.508, 3.137, 18.27], [2.332, 0.352, 20.202], [5.752, 6.71, 23.833], [0.505, 1.509, 21.9], [7.504, 2.755, 23.483], [5.596, 8.108, 19.482], [9.277, 0.336, 20.206], [9.252, 9.147, 23.892], [2.375, 4.932, 16.357], [9.338, 4.414, 18.521], [9.255, 0.094, 22.375], [5.191, 8.182, 16.543], [7.502, 6.751, 21.878], [9.321, 9.495, 18.509], [5.692, 2.636, 16.167], [0.479, 5.658, 18.194], [9.52, 9.059, 16.284], [9.233, 3.086, 15.506], [8.84, 3.679, 13.766], [9.462, 5.982, 13.559], [2.124, 7.399, 13.242], [0.597, 0.231, 18.349], [8.213, 3.515, 16.995], [8.482, 10.129, 15.168], [9.635, 5.741, 15.679], [2.911, 3.132, 14.608], [5.096, 9.15, 14.617], [8.598, 10.034, 13.372], [2.279, 9.415, 18.669], [2.216, 8.149, 20.19], [5.754, 5.713, 20.318], [7.483, 5.432, 18.34], [3.228, 7.571, 18.021], [4.111, 10.426, 18.282], [8.322, 4.774, 11.708], [3.899, 6.568, 16.366], [3.919, 1.964, 15.865], [0.571, 8.223, 18.074]]}, "structure_after_r2SCAN": {"cell_angstrom": [10.5, 10.5, 29.0], "elements": "O O Si Si Si Si O Si O O O Si O O O O O O O O Si Si Si Si O O O O O O O Si O O O O O O Si O Si O O O Si Si Si Si O O Si Si Si O O O Si O O O O O O Si Si Si O O O O O O Hf O O O Hf O Hf O O Hf Hf O Hf O O O O Hf O Hf Hf O O O O O O O O O O O O O O O O Hf O O Hf Hf O Hf O O O O Hf Hf Hf O Hf Hf Hf Hf O O O O O O Hf O O O O Hf Hf O O Hf O O O Ti O Zr Zr O O Ti O O Zr O Zr O O O O O O Zr Zr O", "tags": "010000111110011101010010010000100010011011011011111011111011000100110000112111222221222122211122112221212111111212222112121212211211222112112121111111111111111111111111", "positions_angstrom": [[1.488, 1.186, 6.894], [3.72, 1.591, 9.678], [5.208, 3.607, 6.238], [2.001, 6.512, 8.459], [0.108, 1.765, 7.589], [2.524, 10.424, 6.668], [10.173, 3.011, 11.39], [8.761, 3.208, 12.119], [3.673, 3.554, 11.536], [4.212, 1.075, 12.183], [5.874, 5.301, 15.474], [10.142, 4.735, 7.889], [2.964, 9.984, 8.187], [1.332, 8.649, 11.836], [4.586, 9.71, 10.34], [6.04, 9.863, 12.729], [0.076, 7.246, 5.095], [10.029, 8.422, 9.743], [6.92, 10.474, 6.107], [4.965, 7.121, 14.157], [5.449, 0.636, 6.441], [6.545, 5.991, 6.38], [4.293, 5.046, 11.592], [3.738, 6.014, 6.103], [5.057, 3.62, 7.855], [6.867, 4.238, 9.869], [7.717, 6.801, 5.624], [5.443, 2.107, 5.762], [2.614, 6.814, 5.271], [1.752, 9.341, 5.737], [1.906, 7.179, 9.894], [5.653, 4.68, 8.918], [9.348, 0.839, 7.08], [1.266, 7.563, 7.463], [7.913, 6.969, 9.968], [9.539, 5.99, 7.068], [3.376, 6.123, 7.688], [3.715, 9.053, 12.925], [8.093, 5.317, 10.119], [9.103, 8.836, 6.21], [4.622, 10.015, 11.952], [0.321, 1.746, 9.172], [10.342, 3.314, 7.108], [10.024, 0.413, 11.257], [6.104, 5.929, 13.942], [9.23, 7.217, 6.024], [3.364, 2.03, 11.2], [8.533, 0.181, 11.839], [4.637, 5.326, 10.01], [9.196, 4.64, 9.175], [0.363, 1.686, 10.775], [4.172, 0.146, 9.066], [1.996, 4.215, 14.785], [7.624, 6.423, 13.746], [10.374, 6.536, 11.616], [7.958, 1.77, 12.005], [0.605, 7.711, 10.753], [7.96, 9.428, 8.304], [1.818, 1.662, 11.408], [7.87, 9.597, 10.821], [6.523, 4.466, 5.812], [3.907, 4.44, 5.675], [3.986, 0.092, 5.921], [8.409, 8.574, 9.669], [1.427, 7.761, 5.846], [8.323, 10.082, 6.878], [0.79, 3.252, 15.336], [3.279, 6.171, 12.089], [5.176, 6.732, 5.913], [1.083, 5.178, 8.499], [6.45, 5.825, 8.031], [5.37, 0.556, 8.06], [7.836, 1.64, 19.493], [5.566, 5.056, 12.661], [7.894, 4.288, 21.795], [7.018, 9.985, 15.578], [6.362, 9.483, 17.72], [6.249, 2.822, 18.794], [7.894, 8.069, 23.174], [0.899, 6.822, 21.592], [4.394, 4.294, 21.804], [6.145, 5.405, 22.078], [4.392, 8.072, 23.18], [9.67, 5.652, 19.917], [6.144, 0.161, 22.087], [0.894, 4.293, 21.804], [9.644, 1.523, 23.567], [2.755, 2.909, 19.702], [2.643, 1.528, 23.574], [4.394, 2.824, 23.198], [6.144, 1.525, 23.564], [2.616, 4.274, 18.177], [7.776, 6.962, 19.453], [2.482, 7.544, 15.298], [2.644, 9.22, 23.611], [2.644, 3.973, 23.617], [8.023, 8.309, 17.928], [3.767, 2.611, 17.464], [9.64, 3.968, 23.616], [0.897, 9.547, 21.794], [4.386, 1.575, 21.611], [7.994, 0.359, 17.949], [2.642, 6.778, 23.558], [4.661, 5.299, 17.864], [7.892, 1.57, 21.609], [9.427, 2.933, 19.467], [9.696, 8.169, 19.741], [9.364, 1.268, 15.274], [1.375, 5.312, 13.786], [6.444, 4.142, 17.196], [0.198, 7.614, 14.042], [4.382, 6.823, 21.594], [0.914, 7.041, 19.525], [0.896, 8.07, 23.179], [6.146, 9.216, 23.606], [2.644, 0.166, 22.092], [7.894, 9.543, 21.788], [2.639, 5.606, 19.825], [4.198, 0.144, 15.215], [4.392, 9.548, 21.794], [0.506, 7.276, 16.002], [0.894, 2.823, 23.199], [4.419, 1.629, 19.343], [9.645, 6.773, 23.546], [0.895, 1.796, 19.467], [9.644, 5.404, 22.078], [2.644, 5.41, 22.083], [4.434, 6.803, 19.493], [6.145, 0.508, 19.973], [6.147, 3.97, 23.617], [0.884, 3.251, 18.02], [2.697, 0.438, 19.926], [6.142, 6.776, 23.545], [0.896, 1.575, 21.612], [7.894, 2.821, 23.195], [5.945, 8.166, 19.258], [9.655, 0.425, 19.94], [9.643, 9.214, 23.604], [2.687, 4.958, 16.111], [9.698, 4.515, 18.206], [9.646, 0.16, 22.087], [5.496, 8.227, 16.382], [7.892, 6.817, 21.59], [9.681, 9.567, 18.288], [6.054, 2.683, 15.878], [0.826, 5.801, 17.864], [9.795, 9.031, 16.125], [9.522, 3.018, 15.34], [8.995, 3.674, 13.684], [9.632, 5.981, 13.472], [2.263, 7.484, 13.152], [0.954, 0.332, 18.079], [8.513, 3.458, 16.821], [8.739, 10.095, 15.047], [9.826, 5.727, 15.594], [3.178, 3.206, 14.326], [5.327, 9.209, 14.51], [8.717, 9.946, 13.269], [2.637, 9.501, 18.414], [2.579, 8.246, 19.948], [6.131, 5.753, 20.032], [7.832, 5.498, 18.039], [3.544, 7.622, 17.799], [4.471, 10.494, 18.041], [8.372, 4.756, 11.661], [4.178, 6.617, 16.166], [4.254, 2.069, 15.573], [0.932, 8.331, 17.854]]}, "run_times": ["melt and quench of 2 cells with the learned potential PET-MAD, 64 runs (168 atoms): 2,771 to 4,837 s each on 4 vCPUs (AMD EPYC, Intel Xeon).", "r²SCAN relaxation, 128 runs (168 atoms): 106 to 725 s each on 16 vCPUs (AMD EPYC, Intel Xeon).", "HSE06 single point, 4 runs (168 atoms): 511 to 561 s each on 16 vCPUs (AMD EPYC)."]}